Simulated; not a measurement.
{"formula": "TiMn5Co6", "space_group": "Immm", "property": "magnetic ground state among collinear orders", "method": {"name": "r²SCAN", "program": "dft", "known_error": "On metals of V to Ni other than oxides and halides in our tests, it told rightly whether a magnet has a net moment or is an antiferromagnet in 82 of 96, made strong magnets' net moments 14% too large on average, and gave moments to 13 of 22 that have no magnetic order. Its competing phases and elements may have used any of our builds. Put on one zero, their energies agreed within 0.13 meV per atom in nine of ten, but about one magnetic run in fifty ended in another state."}, "notes": ["The moments are spins alone, and a site's is that within a sphere whose radius is about 0.4 of its atom's shortest bond.", "A label such as Mn1 counts that element's sites, in the structure's order.", "The polarisation is averaged over about 0.1 eV.", "Moments that are too large can reverse the polarisation's sign, as they do in iron.", "r²SCAN puts the magnetic metals Cr, Fe and Co too low in energy beside many of their compounds, so one that has been made can seem unstable, most of all where that element is among its competing phases.", "In our tests r²SCAN made most magnetic metals' net moments too large, a few by over half. A weak moment can be several times too large, and even a large one may not be real.", "r²SCAN's large moments on Mn made several metals' volumes over 5% too large in our tests."], "caution": "Some of these results are doubtful; see the notes after them.", "values": {"magnetic_order": "ferrimagnetic", "kind_of_order_is_decided_in_this_method": true, "net_moment_μB_per_formula_unit": 21.34, "magnetisation_T": 1.76, "site_moments_μB": {"Ti": -0.64, "Mn1": 3.14, "Mn2": 3.11, "Mn3": 3.07, "Co1": 1.3, "Co2": 1.25}, "spin_polarisation_at_fermi_level_percent": 77, "list_of_orders": [{"order": "parallel spins on Mn1, Mn2, Mn3, Co1 and Co2 with Ti opposed", "energy_meV_per_magnetic_atom": 0}, {"order": "spins opposed in all of the Co2–Mn3 pairs at 2.47 Å, none of the Co1–Mn1 pairs at 2.48 Å and 1/3 of the Co2–Mn2 pairs at 2.48 Å", "energy_meV_per_magnetic_atom": 59}, {"order": "spins opposed in none of the Co2–Mn3 pairs at 2.47 Å, all of the Co1–Mn1 pairs at 2.48 Å and none of the Co2–Mn2 pairs at 2.48 Å", "energy_meV_per_magnetic_atom": 86}]}, "structure": {"cell": {"a": 4.054, "b": 5.736, "c": 12.165}, "sites": [["Ti", "2a", 0, 0, 0], ["Mn", "2d", 0.5, 0, 0.5], ["Mn", "4i", 0, 0, 0.3336], ["Mn", "4j", 0.5, 0, 0.1676], ["Co", "4h", 0, 0.2489, 0.5], ["Co", "8l", 0, 0.2507, 0.1673]], "relaxed_in": "r²SCAN", "starting_structure": "a calculated one from the Alexandria database"}, "ground_state": {"method": "r²SCAN", "program": "dft", "energy_above_hull_meV_per_atom": 32}, "notes_on_the_results": {"notes": ["By their coarse meshes of k-points, the list's energies can be several meV off.", "This is the lowest state found from 32 collinear starts. The list's distances and energies, per Mn or Co atom, are from rougher runs with fewer k-points, on the structure relaxed from parallel spins. With the two compared states relaxed and with the full k-points, the best other state whose large spins aren't parallel lies 42 meV per Mn or Co atom higher. The list leaves out further states, from +110 up.", "The best other state, which lay at +59 meV per Mn or Co atom in the rougher runs, has relaxed into a structure that differs from the ground state's by a strain of up to 4.1% and shifts of up to 0.04 Å. A start with parallel spins that is relaxed from there reaches no clearly lower form."]}}